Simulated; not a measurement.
{"material": "amorphous Si₉₁Al₉ oxynitride with 47% N", "family": "silicate glasses and oxynitrides", "design": {"base": "Si", "second": "Al", "second_percent": 9, "third": null, "third_percent": 0, "fourth": null, "fourth_percent": 0, "nitrogen": 47}, "nominal_atomic_percent": {"Al": 3.48, "N": 28.8, "O": 32.48, "Si": 35.23}, "method": "One cell of this glass, which learned potentials quenched from the melt and DFT then relaxed. One cell's values scatter about the glass's. Springs kept the hot anions from pairing. So fast a quench leaves more disorder than a real glass has, and the composition may really crystallise or unmix. VASP then calculated the cells in r²SCAN+rVV10 at one k-point, without spin. A cell counts as relaxed if no force is over 0.15 eV/Å. A learned potential proposes how the ions follow a strain or a field, and directions in which it slides are pinned. That can leave one cell's modulus a fifth too high. The moduli are Voigt's averages, an upper bound. Neighbours are counted within 1.32 times the cation's usual distance to its three nearest anions, and their means are over the cations. The mean bond length averages each kind of bond's median. The formation energy is from the elements' crystals and molecules, whose runs had their own cutoff and k-meshes, with no correction. The electrons' responses are plain r²SCAN's. The spectrum is of independent electrons on a finer mesh, with the empty bands raised by HSE06's shift. Tauc's line is fitted where α is 30,000 to 200,000 per cm, and no gap is given where it ends well below the cells' lowest transitions. The index is at 633 nm, from ε∞ in a finite field, with that spectrum's dispersion.", "check_against_measurements": {"summary": "Against measurements on dense films and bulk glasses of oxides and oxynitrides, this method's mean error, and its root-mean-square error in a change, were: density 1% low and 5% (45 cases); Young's modulus 18% low and 21% (29 cases); index 1% high and 3% (34 cases); dielectric constant κ 3% low and 37% (76 cases); Tauc gap 13% low and 23% (31 cases, and 1 with no value). Over amorphous materials of all sorts, they were 1% high and 2% for 50 bond lengths, and 1% high and 13% for 53 coordination numbers. No formation energy or thermal conductivity was compared.", "properties": {"density": {"bar": "met", "least_change_taken_as_resolved": "12%"}, "Young's modulus": {"bar": "missed, with an error in a change of 21% (23% among films), against a bar of 11% and 64% for predicting no change", "least_change_taken_as_resolved": "26%"}, "refractive index": {"bar": "missed, with an error in a change of 4.1% among films, against a bar of 3.5% and 19% for predicting no change", "least_change_taken_as_resolved": "7%"}, "dielectric constant κ": {"bar": "missed, with an error in a change of 37% (45% among films), against a bar of 15% and 90% for predicting no change", "least_change_taken_as_resolved": "57%"}, "Tauc gap": {"bar": "missed, with an error in a change of 23%, against a bar of 9% and 39% for predicting no change", "least_change_taken_as_resolved": "26%"}, "mean bond length": {"bar": "missed, with an error in a change of 2.7% among films, against a bar of 2% and 22% for predicting no change", "least_change_taken_as_resolved": "4%"}, "mean coordination number": {"bar": "missed, with an error in a change of 13% (15% among films), against a bar of 10% and 69% for predicting no change", "least_change_taken_as_resolved": "17%"}}}, "atoms_in_the_cell": {"Al": 3, "N": 29, "O": 33, "Si": 36}, "density_g_per_cm3": 2.684, "youngs_modulus_gpa": 152.545, "mean_coordination": 3.974, "mean_bond_length_angstrom": 1.695, "formation_energy_ev_per_atom": -1.956, "static_dielectric_constant": 5.981, "refractive_index": 1.749, "tauc_gap_ev": 4.986, "bulk_modulus_gpa": 104.259, "shear_modulus_gpa": 60.72, "electronic_dielectric_constant": 2.997, "hse06_gap_between_levels_at_gamma_ev": 4.587, "failures": [], "structure_from_the_learned_potential": {"cubic_cell_side_angstrom": 10.804, "positions_angstrom": {"Al": [[4.109, 8.594, 0.438], [7.904, 9.96, 3.141], [10.573, 3.288, 3.955]], "N": [[6.614, 9.082, 6.143], [9.54, 4.529, 0.191], [4.173, 0.653, 9.82], [1.003, 6.092, 10.028], [6.013, 9.513, 3.036], [9.246, 2.137, 9.397], [10.374, 7.169, 3.837], [8.384, 0.457, 7.111], [5.544, 1.145, 1.378], [6.66, 3.138, 3.075], [8.616, 10.195, 4.84], [0.315, 10.36, 6.409], [4.511, 7.748, 7.529], [5.239, 4.918, 7.963], [6.149, 4.604, 4.933], [0.832, 6.11, 7.146], [9.056, 8.637, 7.29], [0.496, 8.579, 8.718], [8.551, 5.451, 3.302], [10.26, 4.518, 5.361], [10.258, 6.836, 1.359], [2.52, 1.066, 5.798], [3.55, 9.826, 1.656], [1.853, 10.416, 3.929], [0.891, 4.138, 2.599], [3.531, 2.466, 7.893], [1.434, 1.375, 9.47], [4.367, 2.996, 5.243], [8.071, 8.218, 2.418]], "O": [[2.059, 6.622, 2.684], [5.756, 7.919, 0.983], [0.052, 1.733, 4.683], [6.953, 0.52, 9.403], [9.666, 6.891, 9.316], [3.976, 9.523, 5.492], [3.604, 4.727, 3.4], [1.907, 3.721, 6.045], [7.191, 6.7, 7.624], [7.977, 8.539, 9.945], [6.507, 1.326, 5.291], [3.075, 4.856, 9.196], [8.379, 6.801, 5.484], [7.645, 4.325, 9.059], [3.038, 2.171, 0.84], [6.373, 6.403, 9.976], [2.868, 4.936, 0.929], [1.166, 0.461, 1.389], [9.521, 10.32, 9.327], [3.755, 5.738, 5.796], [3.346, 7.261, 10.529], [5.13, 10.479, 7.605], [0.987, 8.83, 1.975], [2.556, 10.356, 8.016], [9.569, 2.885, 2.497], [5.412, 9.126, 9.877], [7.955, 0.687, 2.308], [4.328, 0.676, 3.687], [7.483, 2.795, 0.526], [0.483, 2.82, 0.229], [6.094, 6.353, 2.952], [0.299, 3.539, 8.047], [4.944, 3.165, 10.147]], "Si": [[4.225, 3.778, 8.811], [3.068, 2.592, 6.223], [9.105, 6.936, 2.617], [0.12, 2.51, 9.253], [7.06, 1.942, 1.864], [2.616, 5.831, 10.424], [4.917, 10.645, 2.405], [6.694, 5.548, 8.624], [4.428, 6.207, 7.16], [6.42, 7.925, 2.538], [8.415, 3.461, 10.204], [8.49, 0.677, 8.795], [5.51, 10.642, 9.155], [9.425, 10.052, 6.335], [7.304, 10.792, 5.824], [10.258, 6.062, 10.701], [6.004, 2.791, 4.68], [6.563, 7.952, 10.321], [4.414, 4.643, 4.79], [9.538, 5.929, 4.732], [0.644, 7.362, 2.532], [2.332, 5.028, 2.459], [9.412, 8.676, 8.977], [1.113, 9.75, 7.749], [1.017, 0.573, 5.117], [2.938, 1.035, 8.676], [3.328, 10.789, 4.744], [1.929, 10.088, 2.262], [10.468, 3.716, 1.478], [4.514, 1.834, 0.227], [1.615, 1.596, 0.381], [0.539, 6.844, 8.546], [4.991, 9.086, 6.685], [0.604, 4.54, 6.674], [7.765, 7.81, 6.569], [6.929, 4.935, 3.448]]}}, "structure_relaxed_by_dft": {"cubic_cell_side_angstrom": 10.783, "positions_angstrom": {"Al": [[4.097, 8.591, 0.421], [7.897, 9.933, 3.124], [10.549, 3.28, 3.954]], "N": [[6.585, 9.053, 6.126], [9.509, 4.522, 0.2], [4.168, 0.657, 9.809], [0.997, 6.048, 10.001], [6.001, 9.494, 3.038], [9.233, 2.131, 9.374], [10.36, 7.145, 3.828], [8.36, 0.452, 7.093], [5.536, 1.151, 1.387], [6.656, 3.128, 3.073], [8.588, 10.167, 4.828], [0.315, 10.336, 6.399], [4.467, 7.75, 7.557], [5.239, 4.911, 7.943], [6.138, 4.595, 4.928], [0.84, 6.11, 7.111], [9.038, 8.614, 7.267], [0.493, 8.544, 8.705], [8.536, 5.433, 3.289], [10.224, 4.498, 5.357], [10.249, 6.817, 1.355], [2.511, 1.057, 5.799], [3.539, 9.819, 1.652], [1.844, 10.398, 3.917], [0.895, 4.128, 2.597], [3.525, 2.471, 7.883], [1.434, 1.383, 9.45], [4.356, 2.996, 5.25], [8.051, 8.192, 2.399]], "O": [[2.069, 6.612, 2.673], [5.734, 7.909, 0.981], [0.05, 1.732, 4.683], [6.946, 0.525, 9.394], [9.642, 6.86, 9.284], [3.952, 9.488, 5.484], [3.603, 4.71, 3.404], [1.898, 3.713, 6.023], [7.172, 6.695, 7.614], [7.978, 8.524, 9.934], [6.496, 1.331, 5.28], [3.082, 4.868, 9.158], [8.356, 6.779, 5.468], [7.644, 4.31, 9.024], [3.027, 2.176, 0.849], [6.383, 6.381, 9.972], [2.877, 4.925, 0.922], [1.144, 0.47, 1.393], [9.52, 10.299, 9.291], [3.741, 5.748, 5.795], [3.322, 7.264, 10.493], [5.125, 10.473, 7.582], [0.984, 8.812, 1.953], [2.553, 10.331, 8.016], [9.547, 2.868, 2.499], [5.412, 9.116, 9.853], [7.95, 0.674, 2.284], [4.317, 0.68, 3.691], [7.462, 2.787, 0.514], [0.471, 2.82, 0.235], [6.078, 6.332, 2.939], [0.306, 3.544, 8.031], [4.941, 3.172, 10.138]], "Si": [[4.229, 3.775, 8.792], [3.055, 2.585, 6.215], [9.09, 6.918, 2.605], [0.12, 2.505, 9.227], [7.057, 1.939, 1.86], [2.613, 5.822, 10.399], [4.907, 10.629, 2.405], [6.688, 5.535, 8.606], [4.4, 6.208, 7.174], [6.401, 7.91, 2.534], [8.402, 3.449, 10.178], [8.477, 0.676, 8.776], [5.5, 10.635, 9.134], [9.405, 10.029, 6.319], [7.277, 10.764, 5.813], [10.235, 6.046, 10.675], [5.976, 2.785, 4.668], [6.557, 7.94, 10.302], [4.405, 4.644, 4.802], [9.52, 5.911, 4.725], [0.651, 7.35, 2.53], [2.34, 5.014, 2.453], [9.4, 8.652, 8.948], [1.116, 9.713, 7.736], [1.01, 0.565, 5.111], [2.941, 1.035, 8.658], [3.317, 10.76, 4.742], [1.921, 10.073, 2.25], [10.441, 3.714, 1.484], [4.508, 1.841, 0.237], [1.609, 1.598, 0.383], [0.54, 6.818, 8.525], [4.97, 9.061, 6.68], [0.602, 4.536, 6.654], [7.742, 7.795, 6.549], [6.916, 4.919, 3.44]]}}, "run_times": ["melt and quench on the learned potential PET-MAD-S 1.6 (with VASP's single points, to correct its pressure), 6 runs (98 to 103 atoms): 5,104 to 6,207 s each on 4 vCPUs (AMD EPYC).", "r²SCAN+rVV10 relaxation in VASP, 6 runs (98 to 103 atoms): 171 to 630 s each on 16 vCPUs (AMD EPYC, Intel Xeon).", "r²SCAN response to a field in VASP, 4 runs (98 to 103 atoms): 836 to 994 s each on 16 vCPUs (AMD EPYC).", "r²SCAN+rVV10 force constants in VASP, 4 runs (98 to 103 atoms): 359 to 651 s each on 16 vCPUs (AMD EPYC).", "r²SCAN+rVV10 elastic constants in VASP, 6 runs (98 to 103 atoms): 542 to 917 s each on 16 vCPUs (AMD EPYC, Intel Xeon).", "HSE06 levels in VASP, 4 runs (98 to 103 atoms): 90 to 147 s each on 16 vCPUs (AMD EPYC, Intel Xeon).", "r²SCAN optical spectrum in VASP, 4 runs (98 to 103 atoms): 350 to 588 s each on 16 vCPUs (AMD EPYC, Intel Xeon)."]}